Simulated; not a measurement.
{"formula": "NiCO3", "space_group": "R-3c", "property": "phonon spectrum", "method": {"name": "harmonic phonons by finite displacements in r²SCAN+U", "program": "The DFT code for the forces and phonopy 4.13 for the interpolation, with our own scripts for the force constants and sums", "known_error": "In our tests of r²SCAN on magnetic insulators, mostly with a U, the highest optical frequency at Γ, without any longitudinal shift, was typically 1% from the measured one and at worst 35% (17 crystals), and the entropy, which lacks the spins' part, up to 22% too low (4)."}, "notes": ["The force constants are from frozen waves at 8 distinct wavevectors, on a superlattice that is at least 14 Å across.", "The LO–TO splitting is from Born charges and ε∞ found by perturbation theory with PBEsol+U, on the crystal as relaxed in PBEsol+U, with a U of 6.2 eV on Ni, so the longitudinal modes and the highest frequency are less sure than the rest.", "The optical frequencies at Γ are without the shift of the longitudinal modes.", "The sums over the modes are given whether or not the crystal survives to each temperature, and leave out anharmonicity, thermal expansion and the spins' part.", "An instability between the calculated wavevectors could be missed, as could a weak one to a uniform strain.", "The Debye temperature is that of a Debye spectrum with the same mean frequency, and can lie far from the usual one, which rests on the sound waves.", "The dispersion's lines are in the reciprocal axes of the conventional cell, and run from Γ up to the wave that doubles the primitive cell. A point with * is interpolated, which is least sure for the lowest branches, and can make a real mode imaginary. At ζ = 0 the longitudinal modes have their shift for that direction.", "Wavevectors q are in the reciprocal axes of the conventional cell.", "The remaining notes are on the crystal's structure and ground state.", "In our tests on oxides of divalent Mn or Ni, the gap in r²SCAN with a U was mostly too narrow, by up to 1.8 eV.", "r²SCAN+U can choose the wrong magnetic order, or give one to a crystal that really has none."], "caution": "The crystal's structure or ground state is in some doubt; see the notes after the results.", "values": {"has_imaginary_modes": false, "highest_frequency_cm-1": 1565, "optical_frequencies_at_gamma_cm-1": [218, 229, 229, 237, 237, 240, 240, 253, 327, 345, 345, 347, 347, 388, 422, 739, 739, 751, 751, 851, 857, 1100, 1104, 1416, 1416, 1443, 1443], "highest_longitudinal_frequency_at_gamma_cm-1": 1565, "frequencies_at_zone_boundary_cm-1": {"q = (0, 0, 3/2)": [129, 129, 129, 129, 189, 189, 267, 267, 267, 267, 296, 296, 342, 342, 342, 342, 421, 421, 745, 745, 745, 745, 865, 865, 1102, 1102, 1429, 1429, 1429, 1429], "q = (0, 1/2, 1)": [152, 153, 174, 186, 194, 218, 242, 252, 264, 274, 296, 321, 326, 363, 366, 372, 374, 388, 721, 733, 744, 745, 853, 857, 1098, 1102, 1434, 1446, 1474, 1543], "q = (1/2, 0, 1/2)": [152, 152, 173, 173, 219, 219, 228, 228, 281, 281, 291, 291, 347, 347, 362, 362, 390, 390, 728, 728, 745, 745, 856, 856, 1100, 1100, 1447, 1447, 1516, 1516]}, "dispersion_cm-1": {"(ζ, 0, 0)": {"ζ = 0": [0, 0, 0, 218, 229, 229, 237, 237, 240, 250, 253, 327, 345, 345, 347, 388, 406, 422, 739, 739, 751, 754, 851, 857, 1100, 1104, 1416, 1443, 1443, 1565], "ζ = 3/4": [111, 113, 160, 201, 205, 221, 240, 240, 260, 268, 293, 306, 340, 344, 358, 373, 389, 403, 733, 740, 745, 745, 858, 858, 1100, 1101, 1430, 1445, 1479, 1481], "ζ = 3/2": [152, 153, 174, 186, 194, 218, 242, 252, 264, 274, 296, 321, 326, 363, 366, 372, 374, 388, 721, 733, 744, 745, 853, 857, 1098, 1102, 1434, 1446, 1474, 1543]}, "(ζ, ζ, 0)": {"ζ = 0": [0, 0, 0, 218, 229, 229, 237, 237, 240, 250, 253, 327, 345, 345, 347, 388, 406, 422, 739, 739, 751, 754, 851, 857, 1100, 1104, 1416, 1443, 1443, 1565], "ζ = 1/3*": [157, 164, 176, 179, 207, 224, 233, 234, 271, 290, 300, 300, 342, 346, 361, 372, 376, 383, 732, 732, 738, 738, 855, 855, 1098, 1100, 1444, 1449, 1513, 1521], "ζ = 1/2": [152, 153, 174, 186, 194, 218, 242, 252, 264, 274, 296, 321, 326, 363, 366, 372, 374, 388, 721, 733, 744, 745, 853, 857, 1098, 1102, 1434, 1446, 1474, 1543]}, "(0, 0, ζ)": {"ζ = 0": [0, 0, 0, 229, 229, 237, 237, 240, 240, 253, 269, 327, 345, 345, 347, 347, 422, 423, 739, 739, 751, 751, 857, 870, 1100, 1104, 1416, 1416, 1443, 1443], "ζ = 3/4*": [65, 65, 106, 187, 187, 238, 250, 250, 265, 265, 277, 317, 341, 341, 347, 347, 422, 423, 740, 740, 749, 749, 859, 869, 1099, 1103, 1419, 1419, 1439, 1439], "ζ = 3/2": [129, 129, 129, 129, 189, 189, 267, 267, 267, 267, 296, 296, 342, 342, 342, 342, 421, 421, 745, 745, 745, 745, 865, 865, 1102, 1102, 1429, 1429, 1429, 1429]}}, "density_of_states": {"bin_width_cm-1": 100, "percent_of_modes": [1, 12, 24, 21, 2, 0, 0, 13, 7, 0, 3, 4, 0, 0, 10, 3]}, "mean_frequency_cm-1": 587, "mean_frequency_by_element_cm-1": {"Ni": 220, "C": 1026, "O": 563}, "debye_temperature_of_the_mean_frequency_K": 1125, "widest_gap_cm-1": 312, "branch_groups": [{"branches": 18, "range_cm-1": [0, 423], "kinetic_energy_percent": {"O": 60, "Ni": 33}}, {"branches": 4, "range_cm-1": [721, 754], "kinetic_energy_percent": {"O": 93}}, {"branches": 2, "range_cm-1": [851, 870], "kinetic_energy_percent": {"C": 75, "O": 24}}, {"branches": 2, "range_cm-1": [1098, 1104], "kinetic_energy_percent": {"O": 100}}, {"branches": 4, "range_cm-1": [1416, 1565], "kinetic_energy_percent": {"C": 73, "O": 27}}], "zero_point_energy_meV_per_atom": 109.1, "vibrational_free_energy_meV_per_atom": {"50 K": 109, "100 K": 108, "200 K": 103, "298 K": 92, "600 K": 28, "1000 K": -105}, "vibrational_entropy_J_per_K_mol_atoms": {"50 K": 0.4, "100 K": 2.5, "200 K": 8.4, "298 K": 13.7, "600 K": 26.2, "1000 K": 37.3}, "isochoric_heat_capacity_J_per_K_mol_atoms": {"50 K": 1.2, "100 K": 5.4, "200 K": 11.6, "298 K": 15.0, "600 K": 20.4, "1000 K": 22.9}, "isochoric_specific_heat_at_298_K_J_per_g_K": 0.632, "mean_on_site_force_constant_N_per_m": {"Ni": 193, "C": 908, "O": 426}, "rms_displacement_along_one_axis_at_298_K_Å": {"Ni": 0.065, "C": 0.065, "O": 0.075}, "rms_displacement_along_one_axis_at_0_K_Å": {"Ni": 0.039, "C": 0.047, "O": 0.053}, "rms_displacement_by_axis_at_298_K_Å": {"Ni": {"c": 0.071, "perpendicular to c": 0.062}, "C": {"c": 0.07, "perpendicular to c": 0.062}, "O": {"c": 0.087, "perpendicular to c": 0.068}}}, "measured": ["The measured standard entropy is 17.08 ± 0.4 J/(K·mol of atoms), at 298 K, from low-temperature heat capacities (quoted by Hummel and Thoenen, PSI Report TM-44-14-05, 2014).", "A measured entropy includes any share of the spins and of the conduction electrons, and what expansion adds, which a value at a fixed volume leaves out.", "Measured: heat capacity 86.2 J/(mol K), or 17.2 J/(K·mol of atoms) (298.15 K).", "Measured: heat capacity 86.2 J/(mol K) (298.15 K).", "Measured: heat capacity 21.454 cal/(mol K) (298 K).", "Measured: standard entropy 91.6 J/(mol K) (298 K)."], "structure": {"cell": {"a": 4.607, "c": 14.694}, "sites": [["Ni", "6b", 0, 0, 0], ["C", "6a", 0, 0, 0.25], ["O", "18e", 0.2787, 0, 0.25]], "relaxed_in": "r²SCAN+U (U = 2.4 eV on Ni)", "starting_structure": "a measured one from the Crystallography Open Database"}, "ground_state": {"method": "r²SCAN+U", "program": "dft", "energy_above_hull_meV_per_atom": 0, "magnetic_order": "antiferromagnetic"}, "notes_on_the_results": {"notes": ["The zone's boundary is listed only where a wave doubles the cell. The softest mode there has 51% of its kinetic energy on Ni and 39% on O, and moves the atoms mostly perpendicular to c.", "The forces are those of its calculated antiferromagnetic order at 0 K.", "The remaining notes are on the crystal's structure and ground state.", "In rougher runs, whose k-points may differ, another magnetic order lies only 1.8 meV per Ni above the one that is given, and has a gap in r²SCAN+U that is about 0.4 eV narrower."]}, "run_times": {"this_property": ["r²SCAN+U single point, 9 runs (10 atoms, 128 k-points, spin-polarised): 12 to 26 s each on 4 vCPUs (AMD EPYC), summing to 3.2 min.", "r²SCAN+U single point, 54 runs (spin-polarised): from 12 s (20 atoms, 64 k-points) to 79 s (40 atoms, 32 k-points) on 16 vCPUs, summing to 23 min.", "PBEsol+U single point, 2 runs (10 atoms, spin-polarised): 7 s (100 k-points) and 18 s (448 k-points) on 4 vCPUs (AMD EPYC).", "PBEsol+U relaxation (10 atoms, 100 k-points, spin-polarised, 6 steps): 9 s on 4 vCPUs (AMD EPYC).", "PBEsol+U single point with band energies (10 atoms, 448 k-points, bands at 140 k-points, spin-polarised): 9 s on 16 vCPUs (AMD EPYC).", "PBEsol+U single point with band energies, 2 runs (10 atoms, 448 k-points, spin-polarised): 12 s (bands at 19 k-points) and 17 s (bands at 58 k-points) on 4 vCPUs (AMD EPYC).", "PBEsol+U DFPT permittivity and Born charges with their ground state (10 atoms, 100 k-points, spin-polarised): 33 s on 16 vCPUs (AMD EPYC).", "phonopy, phonon spectrum and thermal properties from given force constants (10 atoms): 5 s on 4 vCPUs (AMD EPYC).", "phonopy, phonon density of states from given force constants (10 atoms): 4 s on 4 vCPUs (AMD EPYC).", "phonopy, phonon dispersion from given force constants (10 atoms): 2 s on 4 vCPUs (AMD EPYC).", "Together these used 6.7 vCPU-hours."]}}